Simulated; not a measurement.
{"material": "La₀.₅Y₀.₅Al₀.₇₅In₀.₂₅O₃/YScO₃ on La₀.₅Bi₀.₅Al₀.₅Sc₀.₅O₃(001)", "family": "junctions of perovskite oxides", "design": {"substrate": "La0.5Bi0.5Al0.5Sc0.5O3", "face": "001", "first": "La0.5Y0.5Al0.75In0.25O3", "second": "YScO3"}, "junction": "La₀.₅Y₀.₅Al₀.₇₅In₀.₂₅O₃/YScO₃ on La₀.₅Bi₀.₅Al₀.₅Sc₀.₅O₃(001)", "structure": "perovskite", "substrate": "La₀.₅Bi₀.₅Al₀.₅Sc₀.₅O₃", "face": "(001)", "method": {"program": "dft", "version": "0.2.0 for most permittivities and relaxations of superlattices", "settings": "PAW at 520 eV. Each layer is relaxed in r²SCAN as a strained bulk crystal. Its band edges are those of a dielectric-dependent hybrid, which is PBE0 with its share of exact exchange set once to the inverse of the layer's electronic permittivity in r²SCAN. r²SCAN adds the shifts from a finer k-mesh and from spin–orbit coupling. The potentials at the atoms of an r²SCAN superlattice line up the two layers, whose middles are held while the interfaces relax, and the barriers are the mean of its two interfaces'."}, "check_against_measurements": {"summary": "The barrier for holes was compared with five measured junctions (Schafranek et al., 2011; Treske et al., 2015; Baniecki et al., 2017; Kim et al., 2019; Hoffmann et al., 2026), which are too few for a verdict. Two of the five are photoemission values that their authors think 0.3 and 0.4 eV too small, and two more junctions were left out since laboratories disagree. Its mean error was 0.58 eV in a value, more than the measured values' mean size of 0.34 eV, and 0.43 eV in a change between two junctions, which beats predicting no change (0.73 eV) only through one of the five. Two barriers calculated as 1.1 eV were measured as 0.16 and 0.30 eV, and one calculated as −0.54 eV as 0.15 eV. HSE06, which hadn't been chosen beforehand, did better on the same five, with 0.37 eV in a value and 0.16 eV in a change. The barrier for electrons did worse than predicting no change, with a mean error of 1.2 eV on six junctions, whose values were derived from valence offsets and gaps, or from tunnelling fits that their authors call underestimates (Kim et al., 2017 and 2019; Cho et al., 2021). Alloys and the gaps are unchecked.", "properties": {"barrier for holes": {"bar": "missed, with too few cases, an error in a change of 0.43 eV, against a bar of 0.35 and 0.73 for predicting no change, and an error in a value of 0.58 eV, against a bar of 0.17", "least_change_taken_as_resolved": "0.75 eV"}}, "failed": {"barrier for electrons": "an error in a change of 0.83 eV, against a bar of 0.13 and 0.27 for predicting no change"}}, "warnings": "An alloy is one small ordered cell, the interfaces are undoped, and the atoms don't vibrate. Whether a layer could be grown, or would relax its strain, separate or take another structure, is untested. Each bulk layer keeps a centre of inversion, so a ferroelectric is calculated unpolarised. The superlattice's free planes can polarise. In five junctions with a titanate, barring their moves in the plane changed the r²SCAN line-up by up to 0.05 eV. Relaxed in the DFT code's r²SCAN, eleven alloys' lattice constants lay from 0.1% below to 0.8% above the interpolated ones, so an alloy's strains can be out by that much. Two B cations in equal amounts are in rock-salt order, whose gap may be far from a random alloy's. The layers share an AO plane at one interface and a BO₂ plane at the other, and the barriers are the mean of the two. Those planes leave no charge even where the cations' valences differ, so any electron gas is left out.", "definitions": "The barrier for electrons is the second layer's conduction edge less the first's, and that for holes is the first's valence edge less the second's. Of the four methods, the last is the result, and the only one that the check against measurements speaks of. The substrate only sets the lattice in the plane. Strain is positive under tension, against a lattice that in an alloy is interpolated linearly between calculated ones.", "barriers_from_the_first_layer_into_the_second_eV": {"r²SCAN": {"electrons": -0.091, "holes": -0.122}, "HSE06": {"electrons": 0.28, "holes": -0.207}, "dielectric-dependent hybrid": {"electrons": 0.233, "holes": -0.28}, "that hybrid with spin–orbit coupling": {"electrons": 0.229, "holes": -0.289}}, "calculated_alignment": "staggered (type II)", "layers": [{"material": "La₀.₅Y₀.₅Al₀.₇₅In₀.₂₅O₃", "is_an_ordered_model_of_an_alloy": true, "strains_along_the_cell_vectors_in_the_plane_percent": [2.23, 2.23], "principal_strains_in_the_plane_percent": [2.23, 2.23], "strain_along_the_growth_percent": -0.72, "mean_bonds_A": {"In–O": 2.132, "Al–O": 1.953}, "mean_B_O_B_angles_degrees": {"in the plane": 153.0, "across the plane": 150.6}, "electronic_permittivity_r2scan": 4.14, "share_of_exact_exchange": 0.242, "orbitals_of_the_edges_r2scan": {"valence": {"O 2p": 0.937, "La 5p": 0.011, "La 5d": 0.029, "La 4f": 0.005, "Y 4d": 0.007}, "conduction": {"O 2s": 0.224, "O 2p": 0.114, "In 5s": 0.189, "Al 3s": 0.073, "La 5s": 0.01, "La 6s": 0.102, "La 5d": 0.077, "La 4f": 0.106, "Y 4s": 0.005, "Y 5s": 0.075, "Y 4d": 0.024}}, "gap_eV": {"r²SCAN": 5.215, "HSE06": 6.192, "dielectric-dependent hybrid": 6.861, "that hybrid with spin–orbit coupling": 6.862}, "structure_before_relaxing_A": {"symbols": ["O", "O", "O", "O", "O", "O", "O", "O", "O", "O", "O", "O", "In", "Al", "Al", "Al", "La", "Y", "La", "Y"], "cell": [[5.536, 0.0, 0.0], [0.0, 5.536, 0.0], [0.0, 0.0, 7.558115]], "positions": [[1.2456, 1.5224, -0.188927], [4.0136, 1.2456, 0.188927], [1.5224, 4.2904, -0.188927], [4.2904, 4.0136, 0.188927], [0.276837, 0.0, 1.889529], [2.491163, 2.768, 1.889529], [1.2456, 1.5224, 3.967985], [4.0136, 1.2456, 3.59013], [1.5224, 4.2904, 3.967985], [4.2904, 4.0136, 3.59013], [-0.276837, 0.0, 5.668586], [3.044837, 2.768, 5.668586], [0.0, 0.0, 0.0], [2.768, 2.768, 0.0], [0.0, 0.0, 3.779058], [2.768, 2.768, 3.779058], [2.768, 0.0, 1.889529], [0.0, 2.768, 1.889529], [2.768, 0.0, 5.668586], [0.0, 2.768, 5.668586]]}, "structure_after_relaxing_A": {"symbols": ["O", "O", "O", "O", "O", "O", "O", "O", "O", "O", "O", "O", "In", "Al", "Al", "Al", "La", "Y", "La", "Y"], "cell": [[5.536, 0.0, 0.0], [0.0, 5.536, 0.0], [-0.059482, 0.059858, 7.603536]], "positions": [[1.123191, 1.818941, 7.198656], [3.791532, 1.2096, 0.297362], [1.684987, 4.386258, 7.306174], [4.353327, 3.776917, 0.40488], [0.39244, 0.251876, 2.042973], [2.231514, 2.828763, 1.941354], [1.152034, 1.636302, 4.167424], [3.975992, 1.270975, 3.517229], [1.500526, 4.324884, 4.086307], [4.324484, 3.959556, 3.436111], [5.084078, -0.192018, 5.560563], [3.245004, 2.767095, 5.662181], [0.0, -0.0, -0.0], [2.768, 2.768, 0.0], [-0.029741, 0.029929, 3.801768], [2.738259, 2.797929, 3.801768], [2.788391, -0.201967, 1.939001], [-0.057626, 2.545198, 1.988358], [2.688127, 0.261826, 5.664534], [-0.001856, 3.05066, 5.615177]]}}, {"material": "YScO₃", "is_an_ordered_model_of_an_alloy": false, "strains_along_the_cell_vectors_in_the_plane_percent": [-0.68, -0.68], "principal_strains_in_the_plane_percent": [-0.68, -0.68], "strain_along_the_growth_percent": 0.96, "mean_bonds_A": {"Sc–O": 2.095}, "mean_B_O_B_angles_degrees": {"in the plane": 141.1, "across the plane": 137.5}, "electronic_permittivity_r2scan": 4.35, "share_of_exact_exchange": 0.23, "orbitals_of_the_edges_r2scan": {"valence": {"O 2p": 0.987, "Y 4d": 0.008}, "conduction": {"O 2p": 0.058, "Sc 3d": 0.838, "Y 4d": 0.103}}, "gap_eV": {"r²SCAN": 5.002, "HSE06": 6.264, "dielectric-dependent hybrid": 6.814, "that hybrid with spin–orbit coupling": 6.802}, "structure_before_relaxing_A": {"symbols": ["O", "O", "O", "O", "O", "O", "O", "O", "O", "O", "O", "O", "Sc", "Sc", "Sc", "Sc", "Y", "Y", "Y", "Y"], "cell": [[5.536, 0.0, 0.0], [0.0, 5.536, 0.0], [0.0, 0.0, 7.915422]], "positions": [[1.2456, 1.5224, -0.197881], [4.0136, 1.2456, 0.197881], [1.5224, 4.2904, -0.197881], [4.2904, 4.0136, 0.197881], [0.276806, 0.0, 1.978855], [2.491194, 2.768, 1.978855], [1.2456, 1.5224, 4.155592], [4.0136, 1.2456, 3.75983], [1.5224, 4.2904, 4.155592], [4.2904, 4.0136, 3.75983], [-0.276806, 0.0, 5.936566], [3.044806, 2.768, 5.936566], [0.0, 0.0, 0.0], [2.768, 2.768, 0.0], [0.0, 0.0, 3.957711], [2.768, 2.768, 3.957711], [2.768, 0.0, 1.978855], [0.0, 2.768, 1.978855], [2.768, 0.0, 5.936566], [0.0, 2.768, 5.936566]]}, "structure_after_relaxing_A": {"symbols": ["O", "O", "O", "O", "O", "O", "O", "O", "O", "O", "O", "O", "Sc", "Sc", "Sc", "Sc", "Y", "Y", "Y", "Y"], "cell": [[5.536, 0.0, 0.0], [0.0, 5.536, 0.0], [0.0, 0.0, 7.958959]], "positions": [[1.084629, 1.685471, 7.414118], [3.852629, 1.082529, 0.544841], [1.683371, 4.453471, 7.414118], [4.451371, 3.850529, 0.544841], [0.711872, 0.302173, 1.98974], [2.056128, 3.070173, 1.98974], [1.084629, 1.685471, 4.52432], [3.852629, 1.082529, 3.434639], [1.683371, 4.453471, 4.52432], [4.451371, 3.850529, 3.434639], [4.824128, -0.302173, 5.969219], [3.479872, 2.465827, 5.969219], [0.0, -0.0, -0.0], [2.768, 2.768, -0.0], [0.0, -0.0, 3.979479], [2.768, 2.768, 3.979479], [2.867921, -0.309001, 1.98974], [-0.099921, 2.458999, 1.98974], [2.668079, 0.309001, 5.969219], [0.099921, 3.077001, 5.969219]]}}], "superlattice": {"thicknesses_A": {"La₀.₅Y₀.₅Al₀.₇₅In₀.₂₅O₃": 20.9, "YScO₃": 25.9}, "atoms_held": [1, 3, 6, 8, 11, 14, 17, 20, 23, 26, 29, 31, 34, 36, 39, 42, 45, 48, 51, 53, 56, 59, 63, 66, 70, 73, 76, 79, 82, 85, 89, 92, 95, 98, 102, 105, 108, 111, 115, 118], "structure_before_relaxing_A": {"symbols": ["O", "O", "O", "O", "O", "O", "O", "O", "O", "O", "O", "O", "O", "O", "O", "O", "O", "O", "O", "O", "O", "O", "O", "O", "O", "O", "O", "O", "O", "O", "O", "O", "O", "In", "In", "In", "Al", "Al", "Al", "Al", "Al", "Al", "Al", "Al", "La", "La", "La", "Y", "Y", "Y", "La", "La", "Y", "Y", "Y", "O", "O", "O", "O", "O", "O", "O", "O", "O", "O", "O", "O", "O", "O", "O", "O", "O", "O", "O", "O", "O", "O", "O", "O", "O", "O", "O", "O", "O", "O", "O", "O", "O", "O", "O", "O", "O", "O", "O", "Sc", "Sc", "Sc", "Sc", "Sc", "Sc", "Sc", "Sc", "Sc", "Sc", "Sc", "Sc", "Sc", "Y", "Y", "Y", "Y", "Y", "Y", "Y", "Y", "Y", "Y", "Y", "Y", "Y"], "cell": [[5.536, 0.0, 0.0], [0.0, 5.536, 0.0], [-0.163576, 0.16461, 46.776341]], "positions": [[1.019097, 1.923692, 46.371461], [1.123191, 1.818941, 7.198656], [1.063709, 1.878799, 14.802192], [3.73205, 1.269458, 7.900898], [3.672568, 1.329316, 15.504434], [1.580893, 4.491009, 46.478979], [1.684987, 4.386258, 7.306174], [1.625505, 4.446116, 14.90971], [4.293845, 3.836775, 8.008416], [4.234363, 3.896633, 15.611952], [0.39244, 0.251876, 2.042973], [0.332958, 0.311734, 9.646509], [0.273476, 0.371592, 17.250045], [2.231514, 2.828763, 1.941354], [2.172032, 2.888621, 9.54489], [2.11255, 2.948479, 17.148426], [1.152034, 1.636302, 4.167424], [1.092552, 1.69616, 11.77096], [1.03307, 1.756018, 19.374496], [3.975992, 1.270975, 3.517229], [3.91651, 1.330833, 11.120765], [3.857028, 1.390691, 18.724301], [1.500526, 4.324884, 4.086307], [1.441044, 4.384742, 11.689843], [1.381562, 4.4446, 19.293379], [4.324484, 3.959556, 3.436111], [4.265002, 4.019414, 11.039647], [4.20552, 4.079272, 18.643183], [5.084078, 5.343982, 5.560563], [5.024596, 5.40384, 13.164099], [3.245004, 2.767095, 5.662181], [3.185522, 2.826953, 13.265717], [3.12604, 2.886811, 20.869253], [-0.0, -0.0, 0.0], [5.476518, 0.059858, 7.603536], [5.417036, 0.119716, 15.207072], [2.708518, 2.827858, 7.603536], [2.649036, 2.887716, 15.207072], [5.506259, 0.029929, 3.801768], [5.446777, 0.089787, 11.405304], [5.387295, 0.149645, 19.00884], [2.738259, 2.797929, 3.801768], [2.678777, 2.857787, 11.405304], [2.619295, 2.917645, 19.00884], [2.788391, 5.334033, 1.939001], [2.728909, 5.393891, 9.542537], [2.669427, 5.453749, 17.146073], [5.478374, 2.545198, 1.988358], [5.418892, 2.605056, 9.591894], [5.35941, 2.664914, 17.19543], [2.688127, 0.261826, 5.664534], [2.628645, 0.321684, 13.26807], [-0.001856, 3.05066, 5.615177], [5.474662, 3.110518, 13.218713], [5.41518, 3.170376, 20.822249], [0.921054, 1.85008, 22.354623], [0.921054, 1.85008, 30.313582], [0.921054, 1.85008, 38.272541], [3.689054, 1.247138, 23.444305], [3.689053, 1.247138, 31.403264], [3.689054, 1.247138, 39.362223], [3.852629, 1.082529, 0.544841], [1.519795, 4.618081, 22.354623], [1.519795, 4.618081, 30.313582], [1.519795, 4.618081, 38.272541], [4.287796, 4.015138, 23.444305], [4.287796, 4.015138, 31.403264], [4.287796, 4.015138, 39.362223], [4.451371, 3.850529, 0.544841], [0.548296, 0.466782, 24.889204], [0.548296, 0.466782, 32.848163], [0.548296, 0.466782, 40.807122], [1.892552, 3.234782, 24.889204], [1.892552, 3.234782, 32.848163], [1.892552, 3.234782, 40.807122], [0.921054, 1.85008, 27.423784], [0.921054, 1.85008, 35.382743], [0.921054, 1.85008, 43.341702], [3.689054, 1.247138, 26.334103], [3.689053, 1.247138, 34.293062], [3.689054, 1.247138, 42.252021], [1.519795, 4.618081, 27.423784], [1.519795, 4.618081, 35.382743], [1.519795, 4.618081, 43.341702], [4.287796, 4.015138, 26.334103], [4.287796, 4.015138, 34.293062], [4.287796, 4.015138, 42.252021], [4.660552, 5.398436, 20.909724], [4.660552, 5.398436, 28.868683], [4.660553, 5.398436, 36.827642], [4.660552, 5.398436, 44.786601], [3.316296, 2.630436, 28.868683], [3.316296, 2.630436, 36.827642], [3.316296, 2.630436, 44.786601], [5.372424, 0.164609, 22.899464], [5.372424, 0.164609, 30.858423], [5.372424, 0.164609, 38.817382], [2.604424, 2.93261, 22.899464], [2.604424, 2.93261, 30.858423], [2.604424, 2.93261, 38.817382], [2.768, 2.768, 0.0], [5.372424, 0.164609, 26.878943], [5.372424, 0.164609, 34.837902], [5.372424, 0.164609, 42.796861], [2.604424, 2.93261, 26.878943], [2.604424, 2.93261, 34.837902], [2.604424, 2.932609, 42.796861], [2.704345, 5.391608, 24.889204], [2.704345, 5.391608, 32.848163], [2.704345, 5.391608, 40.807122], [5.272504, 2.623608, 24.889204], [5.272504, 2.623608, 32.848163], [5.272504, 2.623608, 40.807122], [2.504504, 0.47361, 20.909724], [2.504504, 0.47361, 28.868683], [2.504504, 0.47361, 36.827642], [2.504504, 0.47361, 44.786601], [-0.063655, 3.24161, 28.868683], [-0.063655, 3.24161, 36.827642], [-0.063655, 3.24161, 44.786601]]}, "structure_after_relaxing_A": {"symbols": ["O", "O", "O", "O", "O", "O", "O", "O", "O", "O", "O", "O", "O", "O", "O", "O", "O", "O", "O", "O", "O", "O", "O", "O", "O", "O", "O", "O", "O", "O", "O", "O", "O", "In", "In", "In", "Al", "Al", "Al", "Al", "Al", "Al", "Al", "Al", "La", "La", "La", "Y", "Y", "Y", "La", "La", "Y", "Y", "Y", "O", "O", "O", "O", "O", "O", "O", "O", "O", "O", "O", "O", "O", "O", "O", "O", "O", "O", "O", "O", "O", "O", "O", "O", "O", "O", "O", "O", "O", "O", "O", "O", "O", "O", "O", "O", "O", "O", "O", "Sc", "Sc", "Sc", "Sc", "Sc", "Sc", "Sc", "Sc", "Sc", "Sc", "Sc", "Sc", "Sc", "Y", "Y", "Y", "Y", "Y", "Y", "Y", "Y", "Y", "Y", "Y", "Y", "Y"], "cell": [[5.536, 0.0, 0.0], [0.0, 5.536, 0.0], [-0.163576, 0.16461, 46.776341]], "positions": [[0.971248, 1.846068, 46.194626], [1.123191, 1.818941, 7.198656], [1.060048, 1.872887, 14.818438], [3.73205, 1.269458, 7.900898], [3.672828, 1.329836, 15.524685], [1.586266, 4.606551, 46.243305], [1.684987, 4.386258, 7.306174], [1.616226, 4.434244, 14.902728], [4.293845, 3.836775, 8.008416], [4.225511, 3.890706, 15.612567], [0.398744, 0.262976, 2.038026], [0.332958, 0.311734, 9.646509], [0.28114, 0.349297, 17.284343], [2.219564, 2.854996, 2.007186], [2.172032, 2.888621, 9.54489], [2.097973, 2.965017, 17.186731], [1.143304, 1.635223, 4.19775], [1.092552, 1.69616, 11.77096], [1.04554, 1.7457, 19.419453], [3.966067, 1.273487, 3.538179], [3.91651, 1.330833, 11.120765], [3.837617, 1.338914, 18.711371], [1.468949, 4.315848, 4.121432], [1.441044, 4.384742, 11.689843], [1.468331, 4.522073, 19.40963], [4.306644, 3.970661, 3.482632], [4.265002, 4.019414, 11.039647], [4.265803, 4.020265, 18.652844], [5.07167, 5.352549, 5.574604], [5.024596, 5.40384, 13.164099], [3.238281, 2.771368, 5.683241], [3.185522, 2.826953, 13.265717], [3.190231, 2.733929, 20.831063], [-0.027462, -0.010378, -0.088719], [5.476518, 0.059858, 7.603536], [5.414718, 0.106488, 15.226308], [2.708518, 2.827858, 7.603536], [2.646557, 2.885181, 15.209577], [5.495565, 0.017734, 3.809055], [5.446777, 0.089787, 11.405304], [5.375494, 0.175513, 19.075148], [2.734542, 2.810424, 3.844398], [2.678777, 2.857787, 11.405304], [2.650943, 2.900267, 19.026579], [2.771993, 5.340274, 1.958847], [2.728909, 5.393891, 9.542537], [2.664845, 5.434423, 17.184464], [5.514999, 2.543403, 2.112827], [5.418892, 2.605056, 9.591894], [5.348242, 2.633312, 17.176684], [2.683941, 0.262034, 5.672425], [2.628645, 0.321684, 13.26807], [-0.008712, 3.059277, 5.652184], [5.474662, 3.110518, 13.218713], [5.429584, 3.225719, 20.795074], [0.865727, 1.934054, 22.338081], [0.921054, 1.85008, 30.313582], [0.921565, 1.847509, 38.26265], [3.675844, 1.262978, 23.318319], [3.689053, 1.247138, 31.403264], [3.692087, 1.239225, 39.332011], [3.727554, 0.988633, 0.278383], [1.590407, 4.712434, 22.362398], [1.519795, 4.618081, 30.313582], [1.525006, 4.61491, 38.260901], [4.295773, 4.041402, 23.352129], [4.287796, 4.015138, 31.403264], [4.2965, 4.003839, 39.321867], [4.574308, 3.692565, 0.47097], [0.552919, 0.495994, 24.847829], [0.548296, 0.466782, 32.848163], [0.563431, 0.459212, 40.772906], [1.889758, 3.261448, 24.84972], [1.892552, 3.234782, 32.848163], [1.888357, 3.230991, 40.776113], [0.939679, 1.8494, 27.416615], [0.921054, 1.85008, 35.382743], [0.93611, 1.826244, 43.313257], [3.708103, 1.285943, 26.249409], [3.689053, 1.247138, 34.293062], [3.704069, 1.246608, 42.204462], [1.503672, 4.617519, 27.41672], [1.519795, 4.618081, 35.382743], [1.514511, 4.592641, 43.327812], [4.275577, 4.051048, 26.262493], [4.287796, 4.015138, 34.293062], [4.277716, 4.018119, 42.174144], [4.806151, 5.474193, 20.827305], [4.655293, 5.40472, 28.846072], [4.660553, 5.398436, 36.827642], [4.644809, 5.347258, 44.677772], [3.322547, 2.634651, 28.845923], [3.316296, 2.630436, 36.827642], [3.33881, 2.63587, 44.71498], [5.414748, 0.189685, 22.861018], [5.372424, 0.164609, 30.858423], [5.378033, 0.158218, 38.798036], [2.57186, 2.966941, 22.853932], [2.604424, 2.93261, 30.858423], [2.605894, 2.927974, 38.800024], [2.831603, 2.76624, -0.075657], [5.370154, 0.184011, 26.845885], [5.372424, 0.164609, 34.837902], [5.385278, 0.144856, 42.739667], [2.609291, 2.951364, 26.845374], [2.604424, 2.93261, 34.837902], [2.611686, 2.928721, 42.749999], [2.716584, 5.417452, 24.807264], [2.704345, 5.391608, 32.848163], [2.717426, 5.383123, 40.771086], [5.265543, 2.652608, 24.815395], [5.272504, 2.623608, 32.848163], [5.274449, 2.612158, 40.765947], [2.566383, 0.483126, 20.858173], [2.492299, 0.478846, 28.857991], [2.504504, 0.47361, 36.827642], [2.516329, 0.487311, 44.747956], [-0.05173, 3.247568, 28.855641], [-0.063655, 3.24161, 36.827642], [-0.041141, 3.219318, 44.755008]]}}, "run_times": ["r²SCAN relaxation of a strained layer in the DFT code, 4 runs (20 atoms): 31 to 84 s each on 16 vCPUs (AMD EPYC, Intel Xeon).", "r²SCAN bands and permittivity of a strained layer in the DFT code, 2 runs (20 atoms): 97 to 128 s each on 16 vCPUs (Intel Xeon).", "r²SCAN, HSE06, dielectric-dependent hybrid and spin–orbit levels of a strained layer in the DFT code, 2 runs (20 atoms): 170 to 225 s each on 16 vCPUs (Intel Xeon).", "r²SCAN relaxation of the superlattice (120 atoms): 207 s on 16 vCPUs (Intel Xeon)."]}